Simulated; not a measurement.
{"material": "amorphous Nb₆₄Ge₂₈Ta₈ oxide", "family": "optical oxide films and glasses", "design": {"base": "Nb", "second": "Ta", "second_percent": 8, "third": "Ge", "third_percent": 28, "fourth": null, "fourth_percent": 0}, "nominal_atomic_percent": {"Ge": 8.33, "Nb": 19.05, "O": 70.24, "Ta": 2.38}, "method": "One cell of this glass, which learned potentials quenched from the melt and DFT then relaxed. One cell's values scatter about the glass's. Springs kept the hot anions from pairing. So fast a quench leaves more disorder than a real glass has, and the composition may really crystallise or unmix. VASP then calculated the cells in r²SCAN+rVV10 at one k-point, without spin. A cell counts as relaxed if no force is over 0.15 eV/Å. A learned potential proposes how the ions follow a strain or a field, and directions in which it slides are pinned. That can leave one cell's modulus a fifth too high. The moduli are Voigt's averages, an upper bound. Neighbours are counted within 1.32 times the cation's usual distance to its three nearest anions, and their means are over the cations. The mean bond length averages each kind of bond's median. The formation energy is from the elements' crystals and molecules, whose runs had their own cutoff and k-meshes, with no correction. The electrons' responses are plain r²SCAN's. The spectrum is of independent electrons on a finer mesh, with the empty bands raised by HSE06's shift. Tauc's line is fitted where α is 30,000 to 200,000 per cm, and no gap is given where it ends well below the cells' lowest transitions. The index is at 633 nm, from ε∞ in a finite field, with that spectrum's dispersion.", "check_against_measurements": {"summary": "Against measurements on dense films and bulk glasses of oxides and oxynitrides, this method's mean error, and its root-mean-square error in a change, were: density 1% low and 5% (45 cases); Young's modulus 18% low and 21% (29 cases); index 1% high and 3% (34 cases); dielectric constant κ 3% low and 37% (76 cases); Tauc gap 13% low and 23% (31 cases, and 1 with no value). Over amorphous materials of all sorts, they were 1% high and 2% for 50 bond lengths, and 1% high and 13% for 53 coordination numbers. No formation energy or thermal conductivity was compared.", "properties": {"density": {"bar": "met", "least_change_taken_as_resolved": "12%"}, "Young's modulus": {"bar": "missed, with an error in a change of 21% (23% among films), against a bar of 11% and 64% for predicting no change", "least_change_taken_as_resolved": "26%"}, "refractive index": {"bar": "missed, with an error in a change of 4.1% among films, against a bar of 3.5% and 19% for predicting no change", "least_change_taken_as_resolved": "7%"}, "dielectric constant κ": {"bar": "missed, with an error in a change of 37% (45% among films), against a bar of 15% and 90% for predicting no change", "least_change_taken_as_resolved": "57%"}, "Tauc gap": {"bar": "missed, with an error in a change of 23%, against a bar of 9% and 39% for predicting no change", "least_change_taken_as_resolved": "26%"}, "mean bond length": {"bar": "missed, with an error in a change of 2.7% among films, against a bar of 2% and 22% for predicting no change", "least_change_taken_as_resolved": "4%"}, "mean coordination number": {"bar": "missed, with an error in a change of 13% (15% among films), against a bar of 10% and 69% for predicting no change", "least_change_taken_as_resolved": "17%"}}}, "atoms_in_the_cell": {"Ge": 9, "Nb": 20, "O": 73, "Ta": 2}, "density_g_per_cm3": 4.154, "youngs_modulus_gpa": 60.269, "mean_coordination": 5.161, "mean_bond_length_angstrom": 1.904, "formation_energy_ev_per_atom": -2.538, "static_dielectric_constant": 15.897, "refractive_index": 1.988, "tauc_gap_ev": 4.183, "bulk_modulus_gpa": 43.532, "shear_modulus_gpa": 23.742, "electronic_dielectric_constant": 3.768, "hse06_gap_between_levels_at_gamma_ev": 4.194, "failures": [], "structure_from_the_learned_potential": {"cubic_cell_side_angstrom": 11.823, "positions_angstrom": {"Ge": [[7.814, 5.217, 10.211], [0.679, 11.318, 0.1], [10.374, 6.2, 8.78], [4.358, 2.303, 1.122], [6.237, 4.452, 2.513], [9.718, 9.84, 6.223], [6.619, 8.283, 10.607], [3.466, 1.449, 8.334], [5.198, 5.423, 5.358]], "Nb": [[1.132, 10.047, 4.889], [2.92, 7.221, 4.142], [7.99, 1.098, 6.325], [1.179, 11.003, 8.429], [0.153, 5.142, 3.081], [2.068, 9.643, 1.94], [8.137, 10.955, 9.061], [11.364, 7.957, 1.842], [5.17, 10.562, 6.695], [4.801, 1.184, 4.236], [2.282, 3.546, 5.659], [0.969, 3.063, 0.361], [11.176, 1.079, 6.005], [3.467, 8.357, 9.172], [0.985, 6.572, 11.26], [1.057, 6.325, 7.184], [7.385, 1.965, 11.132], [5.937, 3.533, 8.249], [10.718, 9.176, 9.759], [6.952, 7.993, 4.95]], "O": [[6.826, 2.491, 6.956], [0.2, 10.844, 10.299], [9.338, 11.461, 5.655], [6.693, 6.42, 5.908], [7.049, 9.391, 9.347], [9.57, 10.004, 7.966], [2.707, 9.993, 9.343], [5.098, 4.567, 6.924], [9.391, 10.391, 10.391], [3.044, 2.373, 6.941], [11.738, 6.146, 1.093], [10.941, 6.138, 7.136], [6.433, 6.022, 1.772], [1.733, 4.633, 7.23], [9.555, 8.291, 1.487], [8.518, 8.662, 5.731], [11.326, 8.096, 11.157], [9.628, 7.715, 9.119], [0.257, 9.219, 8.443], [9.326, 4.953, 9.355], [4.734, 3.843, 1.839], [4.53, 2.613, 9.122], [1.393, 8.031, 0.939], [6.452, 5.173, 9.137], [10.925, 3.567, 0.164], [1.778, 10.751, 6.7], [0.096, 11.801, 4.761], [0.636, 8.851, 3.288], [11.001, 6.765, 3.336], [0.645, 2.354, 5.981], [4.62, 1.033, 2.372], [0.223, 6.226, 9.431], [2.383, 10.837, 0.49], [1.101, 3.649, 2.04], [2.533, 7.326, 7.918], [1.509, 4.762, 11.301], [4.635, 9.119, 7.674], [1.917, 6.165, 2.993], [1.324, 6.826, 5.495], [3.545, 2.545, 4.499], [5.021, 7.835, 10.157], [7.33, 2.751, 9.435], [8.613, 0.753, 8.079], [2.061, 0.802, 9.107], [7.67, 6.838, 10.943], [6.924, 11.063, 7.143], [8.812, 1.965, 0.492], [2.599, 8.862, 5.167], [9.002, 5.733, 1.135], [4.465, 0.11, 7.837], [7.676, 3.509, 2.299], [2.088, 10.865, 3.402], [5.688, 1.95, 0.04], [7.335, 0.205, 10.398], [10.409, 4.048, 2.745], [4.841, 6.981, 4.428], [11.515, 0.241, 7.651], [6.869, 8.684, 0.467], [7.789, 4.067, 11.506], [0.039, 10.195, 1.315], [5.974, 4.31, 4.243], [0.819, 4.344, 4.608], [2.489, 7.386, 10.554], [0.429, 1.194, 0.29], [6.589, 1.085, 4.818], [9.471, 2.102, 5.795], [7.562, 7.823, 3.203], [11.3, 9.367, 5.679], [4.229, 11.549, 5.172], [2.857, 2.362, 0.31], [3.352, 5.179, 5.118], [5.851, 9.458, 5.2], [3.36, 8.454, 2.689]], "Ta": [[7.861, 7.266, 1.379], [9.279, 3.834, 1.214]]}}, "structure_relaxed_by_dft": {"cubic_cell_side_angstrom": 11.734, "positions_angstrom": {"Ge": [[7.745, 5.155, 10.152], [0.648, 11.221, 0.107], [10.259, 6.125, 8.676], [4.279, 2.254, 1.113], [6.16, 4.418, 2.511], [9.689, 9.757, 6.168], [6.596, 8.228, 10.508], [3.435, 1.44, 8.337], [5.168, 5.42, 5.357]], "Nb": [[1.188, 9.974, 4.824], [2.922, 7.167, 4.083], [7.904, 1.104, 6.272], [1.185, 10.89, 8.38], [0.158, 5.13, 3.05], [2.135, 9.541, 1.892], [8.087, 10.901, 8.976], [11.284, 7.937, 1.773], [5.133, 10.514, 6.628], [4.722, 1.16, 4.2], [2.26, 3.537, 5.652], [0.921, 3.029, 0.325], [11.087, 1.066, 5.961], [3.48, 8.277, 9.061], [0.989, 6.513, 11.143], [1.009, 6.352, 7.078], [7.331, 1.942, 11.069], [5.86, 3.513, 8.226], [10.604, 9.077, 9.683], [6.891, 7.945, 4.939]], "O": [[6.711, 2.455, 6.905], [0.171, 10.731, 10.221], [9.303, 11.381, 5.606], [6.629, 6.408, 5.965], [6.991, 9.32, 9.222], [9.525, 9.934, 7.917], [2.717, 9.908, 9.295], [5.01, 4.539, 6.908], [9.316, 10.297, 10.341], [3.041, 2.374, 6.937], [11.66, 6.098, 1.086], [10.804, 6.103, 7.022], [6.344, 5.976, 1.735], [1.696, 4.658, 7.171], [9.476, 8.266, 1.46], [8.472, 8.583, 5.721], [11.21, 7.996, 11.109], [9.496, 7.637, 9.037], [0.251, 9.108, 8.37], [9.264, 4.857, 9.302], [4.653, 3.786, 1.855], [4.473, 2.613, 9.154], [1.434, 7.959, 0.883], [6.386, 5.172, 9.07], [10.805, 3.564, 0.141], [1.806, 10.659, 6.664], [0.134, 11.702, 4.728], [0.754, 8.731, 3.242], [10.931, 6.754, 3.301], [0.665, 2.338, 5.948], [4.513, 0.967, 2.348], [0.198, 6.206, 9.319], [2.365, 10.762, 0.439], [1.072, 3.616, 2.002], [2.521, 7.29, 7.795], [1.488, 4.698, 11.16], [4.632, 9.042, 7.582], [1.949, 6.11, 2.918], [1.294, 6.819, 5.379], [3.532, 2.569, 4.471], [5.006, 7.729, 10.068], [7.286, 2.759, 9.372], [8.579, 0.79, 8.037], [2.017, 0.794, 9.093], [7.646, 6.786, 10.885], [6.91, 11.024, 7.094], [8.752, 1.919, 0.514], [2.681, 8.823, 5.12], [8.934, 5.693, 1.169], [4.451, 0.109, 7.842], [7.591, 3.448, 2.32], [2.117, 10.8, 3.339], [5.638, 1.915, 0.064], [7.268, 0.186, 10.336], [10.335, 4.003, 2.764], [4.866, 6.974, 4.379], [11.426, 0.229, 7.595], [6.8, 8.65, 0.462], [7.689, 4.026, 11.469], [0.029, 10.078, 1.318], [5.947, 4.302, 4.248], [0.828, 4.317, 4.571], [2.488, 7.296, 10.42], [0.326, 1.164, 0.315], [6.507, 1.027, 4.77], [9.395, 2.107, 5.763], [7.521, 7.74, 3.209], [11.265, 9.261, 5.615], [4.104, 11.485, 5.188], [2.793, 2.286, 0.274], [3.333, 5.22, 5.084], [5.846, 9.47, 5.125], [3.446, 8.412, 2.621]], "Ta": [[7.785, 7.222, 1.375], [9.198, 3.793, 1.249]]}}, "run_times": ["melt and quench on the learned potential PET-MAD-S 1.6 (with VASP's single points, to correct its pressure), 6 runs (101 to 104 atoms): 5,545 to 14,812 s each on 4 vCPUs (AMD EPYC, Intel Xeon).", "r²SCAN+rVV10 relaxation in VASP, 6 runs (101 to 104 atoms): 1,491 to 3,168 s each on 16 vCPUs (AMD EPYC, Intel Xeon).", "r²SCAN response to a field in VASP, 4 runs (101 to 104 atoms): 1,711 to 5,230 s each on 16 vCPUs (AMD EPYC, Intel Xeon).", "r²SCAN+rVV10 force constants in VASP, 4 runs (101 to 104 atoms): 1,587 to 2,205 s each on 16 vCPUs (AMD EPYC, Intel Xeon).", "r²SCAN+rVV10 elastic constants in VASP, 5 runs (101 to 104 atoms): 2,688 to 3,947 s each on 16 vCPUs (AMD EPYC, Intel Xeon).", "HSE06 levels in VASP, 4 runs (101 to 104 atoms): 321 to 429 s each on 16 vCPUs (AMD EPYC).", "r²SCAN optical spectrum in VASP, 4 runs (101 to 104 atoms): 1,125 to 1,448 s each on 16 vCPUs (AMD EPYC, Intel Xeon).", "r²SCAN response to a field in VASP (again, by damped steps, as the Born charges had missed their sum rule), 2 runs (101 to 104 atoms): 4,523 to 7,034 s each on 16 vCPUs (AMD EPYC, Intel Xeon).", "r²SCAN+rVV10 elastic constants in VASP, with no result: 2,389 s on 16 vCPUs (AMD EPYC)."]}